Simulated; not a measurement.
{"formula": "Rb2LiCuCl6", "space_group": "Fm-3m", "property": "effective masses", "method": {"name": "r²SCAN without spin–orbit coupling or phonons, as the bare bands' conductivity masses, averaged over each edge's carriers at 300 K", "program": "The DFT code and BoltzTraP2 26.3.1", "known_error": "We have no test on magnets, whose masses depend strongly on the functional."}, "notes": ["The distance to the next band is the least at one k-point, among the states within 0.1 eV of the edge.", "The masses are averaged over magnetic domains.", "The moments are held in their order, which a real crystal may have lost at 300 K. Another order, even of nearly the same energy, can halve or double a heavy mass.", "The remaining notes are on the crystal's structure and ground state.", "r²SCAN can choose the wrong magnetic order, or give one to a crystal that really has none."], "caution": "Some of these results are doubtful; see the notes after them.", "values": {"electron_mass_mₑ": 1.8, "electron_density_of_states_mass_mₑ": 1.6, "effective_density_of_conduction_states_at_300_K_per_cm3": 5.1e+19, "distance_to_the_next_conduction_band_of_its_spin_eV": 0.21, "hole_mass_mₑ": 1.8, "hole_density_of_states_mass_mₑ": 3.5, "effective_density_of_valence_states_at_300_K_per_cm3": 1.6e+20, "distance_to_the_next_valence_band_of_its_spin_eV": 0.0}, "structure": {"cell": {"a": 9.87}, "sites": [["Rb", "8c", 0.25, 0.25, 0.25], ["Li", "4a", 0, 0, 0], ["Cu", "4b", 0.5, 0.5, 0.5], ["Cl", "24e", 0.2609, 0, 0]], "relaxed_in": "r²SCAN", "starting_structure": "a calculated one from the Alexandria database"}, "ground_state": {"method": "r²SCAN", "program": "dft", "energy_above_hull_meV_per_atom": 30, "magnetic_order": "antiferromagnetic"}, "notes_on_the_results": {"notes": ["The gap of these bands, 0.39 eV, is well under HSE06's, 1.25, but HSE06 can overstate the gaps of such compounds, so either may be the nearer.", "The real crystal may be a metal, without these band edges.", "The magnetic cell is twice as large as the crystal's primitive cell. That folds the bands, so the next band can be the same one, brought from another wavevector.", "The remaining notes are on the crystal's structure and ground state.", "Without a U, the gap in r²SCAN of a compound with moments on an open d shell can be several times too narrow."]}, "run_times": {"this_property": ["r²SCAN single point with band energies, 6 runs (20 atoms, 96 k-points, spin-polarised): from 13 s (bands at 1 k-point) to 1.8 min (bands at 320 k-points) on 16 vCPUs, summing to 5.3 min.", "BoltzTraP2, band interpolation and Boltzmann transport (20 atoms, 22 bands, 349 irreducible k-points): 5 s on 4 vCPUs (AMD EPYC).", "Together these used 86 vCPU-minutes."]}}